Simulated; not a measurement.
{"formula": "LiV3O8", "space_group": "P2_1/m", "property": "relaxed structure and ground state", "method": {"name": "r²SCAN+rVV10", "program": "dft", "in_general": "The crystal is relaxed with density functional theory in a plane-wave PAW code, using r²SCAN+rVV10, with spin. That is r²SCAN, a meta-GGA functional, with the nonlocal rVV10 term for dispersion forces. DFT starts from a learned potential's guess (PET-MAD or PET-OMat) where that lies near the starting structure, and from the starting structure too where the guess goes far. A few collinear magnetic orders are tried wherever a moment survives, and the relaxation keeps the starting symmetry unless such an order lowers it. All this is at 0 K, for perfectly ordered crystals, without zero-point energy, spin–orbit coupling or a Hubbard U."}, "values": {"volume_Å3_per_atom": 10.98, "density_g_per_cm3": 3.63, "formation_energy_eV_per_atom": -2.539, "cohesive_energy_eV_per_atom": 5.81, "band_gap_eV": 1.9, "least_direct_gap_eV": 2.24, "magnetic_order": "none"}, "structure": {"cell": {"a": 6.586, "b": 3.539, "c": 11.67, "beta": 104.42}, "sites": [["Li", "2e", 0.1863, 0.25, 0.1809], ["V", "2e", 0.6986, 0.25, 0.0384], ["V", "2e", 0.7304, 0.25, 0.3064], ["V", "2e", 0.8648, 0.25, 0.5804], ["O", "2e", 0.0548, 0.25, 0.4292], ["O", "2e", 0.1797, 0.25, 0.676], ["O", "2e", 0.3916, 0.25, 0.9579], ["O", "2e", 0.5033, 0.25, 0.2168], ["O", "2e", 0.6633, 0.25, 0.4493], ["O", "2e", 0.7554, 0.25, 0.6881], ["O", "2e", 0.826, 0.25, 0.9373], ["O", "2e", 0.8791, 0.25, 0.1737]], "relaxed_in": "r²SCAN+rVV10", "starting_structure": "a calculated one from the Materials Project", "before_relaxation": {"space_group": "P2_1/m", "cell": {"a": 6.658, "b": 3.557, "c": 11.718, "beta": 104.44}, "sites": [["Li", "2e", 0.1839, 0.25, 0.1822], ["V", "2e", 0.6966, 0.25, 0.0385], ["V", "2e", 0.7292, 0.25, 0.307], ["V", "2e", 0.8699, 0.25, 0.5809], ["O", "2e", 0.0508, 0.25, 0.4286], ["O", "2e", 0.1827, 0.25, 0.6751], ["O", "2e", 0.3929, 0.25, 0.9582], ["O", "2e", 0.5001, 0.25, 0.2186], ["O", "2e", 0.6666, 0.25, 0.4515], ["O", "2e", 0.764, 0.25, 0.691], ["O", "2e", 0.8253, 0.25, 0.9375], ["O", "2e", 0.8752, 0.25, 0.1745]]}}, "notes_on_the_results": {"notes": ["Relaxed LiV₃O₈: space group P2_1/m, 24 atoms in the primitive cell, 10.98 Å³ per atom, 3.63 g/cm³", "Neighbours: Li has 6 O at 2.00 to 2.31 Å [LiO₆ octahedron, uneven bonds, angles 77 to 105°]. V1 has 5 O at 1.61 to 2.01 Å [distorted VO₅ square pyramid; 1 more O at 2.71 Å]. V2 has 6 O (1 at 1.60 and 5 at 1.83 to 2.26 Å) [VO₆ octahedron, uneven bonds, angles 73 to 107°]. V3 has 6 O (4 at 1.60 to 1.86, 1 at 2.10 and 1 at 2.40 Å) [VO₆ octahedron, uneven bonds, angles 75 to 107°]. O1 has 4 V (2 at 1.86, 1 at 2.26 and 1 at 2.40 Å, the nearest two 144° apart). O2 has 3 V (2 at 1.86 and 1 at 2.10 Å, the nearest two 144° apart). O3 has 3 V (2 at 1.87 and 1 at 2.01 Å). O4 has 1 V at 1.60 Å and 1 Li at 2.03 Å. O5 has 2 V at 1.76 and 1.83 Å (119° apart). O6 and O7 have 1 V at 1.60 to 1.61 Å and 2 Li at 2.23 to 2.31 Å. O8 has 2 V at 1.72 and 2.03 Å and 1 Li at 2.00 Å. The shortest V–V distance is 3.08 Å, Li–V 3.23 Å and Li–Li 3.54 Å.", "Formation energy: −2.539 eV per atom, from bcc Li (space group Im-3m), bcc V (space group Im-3m) and O₂ molecules.", "Magnetism: no moments survive from a start with parallel spins.", "Band gap (r²SCAN+rVV10): 1.90 eV, indirect, from a point near k = (0.49, 0.45, −0.47) to the zone-boundary point k = (0.5, 0, 0). The least direct gap is 2.24 eV, at a point near k = (0.33, 0, −0.22). Here k is in the reciprocal axes of the conventional cell."]}, "run_times": {"this_calculation": ["The learned potential PET-OMat, first guess at the structure, which DFT may not use (24 atoms): 15 s on 4 vCPUs (AMD EPYC).", "r²SCAN+rVV10 single point, 2 runs (24 atoms): 7 s (144 k-points) and 10 s (40 k-points, spin-polarised) on 16 vCPUs (AMD EPYC).", "r²SCAN+rVV10 relaxation (24 atoms, 40 k-points, 10 steps): 12 s on 16 vCPUs (AMD EPYC).", "r²SCAN+rVV10 single point with band energies, 2 runs (24 atoms, 40 k-points): 7 s (bands at 42 k-points) and 10 s (bands at 100 k-points) on 16 vCPUs (AMD EPYC).", "Together these used 13 vCPU-minutes."]}}